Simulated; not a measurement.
{"material": "amorphous SiO₂/largely crystalline HfO₂ with an oxide layer of 50% Ga and 50% Sn, at 3.6×10¹⁴ cations/cm²", "family": "thinner and thicker dipole layers between amorphous silica and largely crystalline hafnia", "design": {"dopant": "Sn", "codopant": "Ga", "share": 50, "cations": 4}, "added_cations_1e14_per_cm2": {"Ga": 1.81, "Sn": 1.81}, "method": "Learned potentials made this structure. NEP89 quenched the two films, and PET-MAD relaxed them, and then, with every mass set to 25 u, melted the middle of the stack at 5000 K, held it at 3200 K for 4.5 ps, cooled it to 1400 K in 9 ps and then to 100 K, and relaxed it. r²SCAN at 500 eV (PAW, Γ point, dipole correction) then relaxed it for up to 12 steps, towards 0.12 eV/Å. Atoms tagged 0 stayed where the potentials put them, and those tagged 2 moved as one body. The undoped stacks' and crystalline oxides' values were calculated beforehand in the DFT code, with the same PAW files. A threshold shift is the vacuum step of a blank, which is the same stack with a layer of HfO₂, less this stack's. The blank's layer has as many cations as this one. What HSE06 adds to the blank is taken from a blank with eight. No cell was tested for whether bonds still join the silica to the hafnia.", "check_against_measurements": "At this dose the method failed its check. With La, Al and Y, mean shifts from the blank were 0.165 V off, where predicting no shift gives 0.166, though the three came out in the measured order. From the stack with no layer, which wasn't the check's zero, they were 0.05 V off. The measured values were interpolated or scaled from other doses, and the other elements and quantities are unchecked at this one. No measured shift was compared for Ga. No measured shift was compared for Sn.", "limits": "There is no silicon channel, gate metal or fixed charge, and the layer was put at the interface by hand. The potentials have no explicit long-range electrostatics. PET-MAD's energies favour large dipoles more than r²SCAN's do, so it probably exaggerates differences between layers. The slab's free faces can set its gap. The melt's height is fixed by an assumed volume for each oxide, which the added thickness mostly repeats.", "note": "This is one small glass. Its step scatters from glass to glass by 0.6 to 1.2 V, depending on the layer, so only the mean of many is a prediction. A state's shares are as the DFT code divides it among the atoms, and another division would give other shares.", "zero_of_the_shifts": "The blank only adds HfO₂ to HfO₂, which should shift nothing, yet its vacuum step lies 0.21 ± 0.05 V from that of the stack with no layer, for an unknown cause. So the zero of these shifts is unsure by about that much, and those from the blank were mostly more negative than the measured ones.", "threshold_shift_of_all_cells_V": {"mean": 0.028, "standard_error": 0.079, "cells": 119, "mean_from_the_stack_with_no_layer": 0.277}, "left_out_of_the_mean_because": "the gap was under 0.2 eV", "r2SCAN": {"vacuum_step_hafnia_less_silica_eV": -2.038, "slab_gap_eV": 0.029, "highest_filled_state_shares": {"Si": 0.01, "O": 0.78, "Hf": 0.02, "Ga": 0.0, "Sn": 0.18}, "lowest_empty_state_shares": {"Si": 0.01, "O": 0.93, "Hf": 0.02, "Ga": 0.0, "Sn": 0.03}, "threshold_shift_V": -0.369, "largest_force_left_eV_per_angstrom": 0.082, "dopants": {"Ga": {"effective_coordination_number": 3.84, "oxygen_bond_angstrom": 1.828, "share_of_its_oxygens_on_Si": 0.25, "share_of_its_oxygens_on_Hf": 0.75}, "Sn": {"effective_coordination_number": 4.29, "oxygen_bond_angstrom": 2.115, "share_of_its_oxygens_on_Si": 0.44, "share_of_its_oxygens_on_Hf": 0.89}}, "Si_O_Si_bridges": 41, "oxygens_on_one_Si": 15, "O_O_bonds": 0}, "structure_from_the_learned_potentials": {"cell_angstrom": [10.5, 10.5, 28.0], "elements": "Si O O O O O Si O O O O O Si Si O Si O O O Si O O O Si O Si Si Si O O Si Si O Si Si Si O O O Si Si O Si O O Si O O O O O Si O Si O O O O Si O Si O Si O O O O O O O O O O O O O O O Hf Hf O O O O O Hf Hf Hf Hf O O O O O O O Hf O Hf Hf O Hf O Hf Hf O O O O O Hf O O O O O O Hf O O O Hf O O Hf Hf O Hf O O Hf O Hf Hf O Hf O O O O O O Hf Hf O O O O Ga Sn O O Sn O Ga", "tags": "11011111001111111000010010000111011000100000100000101010101000101110011111122212122121211121221121222221222111211212211212111112221221221112221111111111111", "positions_angstrom": [[0.855, 1.469, 11.356], [6.689, 6.343, 14.571], [5.498, 1.942, 7.869], [5.414, 8.069, 11.9], [8.037, 4.384, 13.834], [3.446, 7.212, 10.46], [2.366, 6.489, 9.529], [10.089, 5.088, 10.886], [8.62, 5.064, 6.769], [3.021, 6.167, 8.075], [2.0, 0.617, 10.585], [8.13, 3.602, 11.368], [5.82, 9.236, 10.877], [8.234, 3.063, 12.934], [2.835, 8.73, 12.464], [7.114, 0.298, 13.03], [3.874, 6.331, 13.011], [2.45, 4.68, 5.866], [6.457, 4.384, 8.098], [3.416, 8.642, 6.33], [3.221, 0.674, 7.509], [8.146, 5.702, 9.38], [1.993, 8.897, 7.126], [6.089, 3.212, 7.046], [1.987, 7.261, 14.92], [8.752, 9.887, 7.391], [2.376, 6.126, 6.56], [6.188, 8.374, 7.881], [5.011, 3.895, 6.043], [4.016, 1.936, 9.996], [7.855, 5.973, 13.563], [3.54, 0.803, 11.086], [9.232, 0.253, 6.091], [8.484, 5.118, 10.859], [1.018, 4.583, 11.411], [0.744, 7.982, 7.652], [3.233, 3.182, 7.861], [9.786, 8.64, 7.563], [1.092, 7.485, 9.177], [7.53, 5.58, 7.885], [8.826, 3.444, 6.67], [0.48, 1.343, 7.709], [0.002, 1.269, 6.149], [3.533, 9.895, 5.3], [7.778, 6.137, 11.921], [3.462, 3.5, 6.262], [7.404, 2.807, 6.199], [4.726, 8.61, 7.263], [8.807, 0.345, 8.71], [3.287, 2.171, 5.355], [8.557, 10.262, 13.598], [3.953, 1.818, 8.41], [1.288, 3.003, 11.704], [2.821, 0.724, 5.902], [9.54, 2.408, 13.622], [9.991, 2.781, 5.742], [3.588, 1.2, 12.62], [9.069, 2.975, 8.212], [3.876, 7.56, 12.005], [6.768, 6.92, 7.463], [9.789, 1.638, 8.769], [0.836, 6.633, 6.722], [4.521, 7.088, 18.738], [7.237, 9.408, 7.217], [4.476, 10.081, 10.607], [10.162, 1.734, 10.299], [2.001, 5.082, 10.221], [3.229, 7.18, 5.649], [1.272, 0.677, 5.388], [5.885, 10.348, 13.92], [9.605, 0.465, 16.418], [6.273, 8.595, 9.464], [8.531, 5.441, 19.094], [6.248, 4.682, 17.359], [8.761, 1.855, 19.053], [10.067, 5.394, 22.651], [2.01, 5.4, 22.69], [7.578, 3.652, 20.882], [2.663, 1.353, 17.161], [0.862, 0.144, 22.271], [6.204, 2.529, 18.612], [10.104, 3.644, 20.694], [2.011, 8.893, 22.691], [0.884, 2.087, 18.011], [4.811, 5.406, 22.632], [10.069, 0.408, 18.299], [3.442, 8.898, 21.156], [6.749, 6.684, 16.562], [0.793, 4.044, 17.318], [4.146, 10.343, 17.627], [4.813, 1.905, 22.634], [0.679, 5.516, 18.541], [10.104, 7.146, 20.694], [4.853, 7.15, 20.674], [0.832, 5.164, 15.592], [8.798, 6.868, 16.732], [8.695, 5.402, 21.178], [1.241, 5.37, 12.779], [8.694, 1.902, 21.178], [0.862, 7.146, 22.273], [7.58, 7.154, 20.883], [6.103, 0.154, 22.266], [4.812, 8.903, 22.63], [0.012, 7.013, 15.415], [0.863, 3.645, 22.273], [2.324, 0.146, 20.873], [4.852, 3.649, 20.678], [3.793, 1.918, 18.965], [1.628, 1.482, 15.191], [1.542, 10.218, 17.85], [6.104, 3.653, 22.266], [9.333, 3.702, 16.982], [3.947, 5.533, 19.118], [7.252, 5.403, 22.695], [4.235, 1.522, 15.744], [2.326, 3.649, 20.876], [10.067, 8.902, 22.65], [10.262, 0.83, 14.586], [6.083, 7.221, 18.424], [2.013, 1.895, 22.69], [6.655, 0.236, 17.176], [6.104, 7.153, 22.263], [3.186, 9.55, 15.522], [7.093, 1.916, 12.975], [2.576, 5.414, 14.177], [9.82, 7.034, 18.551], [0.351, 9.137, 14.369], [3.443, 1.898, 21.159], [7.254, 1.905, 22.7], [7.576, 0.155, 20.884], [4.591, 3.81, 18.301], [7.251, 8.905, 22.696], [3.442, 5.401, 21.158], [5.591, 0.657, 18.722], [2.323, 7.149, 20.871], [8.694, 8.904, 21.177], [9.228, 8.982, 18.993], [3.566, 8.428, 19.117], [3.824, 7.02, 17.17], [4.851, 0.152, 20.677], [10.071, 1.895, 22.647], [10.102, 0.142, 20.691], [5.327, 10.149, 15.801], [7.956, 3.667, 18.304], [6.997, 10.144, 11.516], [2.912, 3.552, 17.194], [3.402, 3.722, 14.2], [0.686, 7.815, 17.197], [2.219, 8.905, 14.124], [9.803, 8.943, 12.442], [0.468, 0.501, 12.578], [5.971, 8.348, 16.003], [2.6, 8.592, 17.259], [9.181, 6.902, 13.909], [3.276, 1.966, 14.24]]}, "structure_after_r2SCAN": {"cell_angstrom": [10.5, 10.5, 28.0], "elements": "Si O O O O O Si O O O O O Si Si O Si O O O Si O O O Si O Si Si Si O O Si Si O Si Si Si O O O Si Si O Si O O Si O O O O O Si O Si O O O O Si O Si O Si O O O O O O O O O O O O O O O Hf Hf O O O O O Hf Hf Hf Hf O O O O O O O Hf O Hf Hf O Hf O Hf Hf O O O O O Hf O O O O O O Hf O O O Hf O O Hf Hf O Hf O O Hf O Hf Hf O Hf O O O O O O Hf Hf O O O O Ga Sn O O Sn O Ga", "tags": "11011111001111111000010010000111011000100000100000101010101000101110011111122212122121211121221121222221222111211212211212111112221221221112221111111111111", "positions_angstrom": [[0.82, 1.533, 11.347], [6.633, 6.458, 14.599], [5.498, 1.942, 7.869], [5.366, 8.101, 11.919], [7.88, 4.456, 13.874], [3.414, 7.15, 10.497], [2.341, 6.472, 9.516], [10.014, 5.082, 11.003], [8.62, 5.064, 6.769], [3.021, 6.167, 8.075], [1.952, 0.65, 10.61], [8.0, 3.657, 11.394], [5.763, 9.248, 10.86], [8.103, 3.131, 12.946], [2.769, 8.756, 12.429], [7.049, 0.346, 13.017], [3.84, 6.41, 13.1], [2.45, 4.68, 5.866], [6.457, 4.384, 8.098], [3.416, 8.642, 6.33], [3.221, 0.674, 7.509], [8.142, 5.716, 9.388], [1.993, 8.897, 7.126], [6.089, 3.212, 7.046], [1.918, 7.345, 14.909], [8.752, 9.887, 7.391], [2.376, 6.126, 6.56], [6.188, 8.374, 7.881], [5.011, 3.895, 6.043], [3.996, 1.943, 10.006], [7.801, 6.054, 13.546], [3.504, 0.818, 11.078], [9.232, 0.253, 6.091], [8.42, 5.151, 10.867], [0.982, 4.612, 11.43], [0.744, 7.982, 7.652], [3.233, 3.182, 7.861], [9.786, 8.64, 7.563], [1.084, 7.487, 9.186], [7.53, 5.58, 7.885], [8.826, 3.444, 6.67], [0.48, 1.343, 7.709], [0.002, 1.269, 6.149], [3.533, 9.895, 5.3], [7.701, 6.19, 11.921], [3.462, 3.5, 6.262], [7.404, 2.807, 6.199], [4.726, 8.61, 7.263], [8.807, 0.345, 8.71], [3.287, 2.171, 5.355], [8.512, 10.346, 13.571], [3.953, 1.818, 8.41], [1.265, 3.036, 11.767], [2.821, 0.724, 5.902], [9.437, 2.511, 13.627], [9.991, 2.781, 5.742], [3.56, 1.187, 12.632], [9.069, 2.975, 8.212], [3.827, 7.578, 12.01], [6.768, 6.92, 7.463], [9.789, 1.638, 8.769], [0.836, 6.633, 6.722], [4.36, 7.264, 18.716], [7.237, 9.408, 7.217], [4.408, 10.074, 10.6], [10.128, 1.797, 10.308], [1.911, 5.068, 10.191], [3.229, 7.18, 5.649], [1.272, 0.677, 5.388], [5.867, 10.362, 13.968], [9.489, 0.615, 16.401], [6.25, 8.595, 9.476], [8.397, 5.65, 19.065], [6.149, 4.876, 17.408], [8.641, 1.997, 19.037], [9.953, 5.57, 22.632], [1.896, 5.575, 22.672], [7.464, 3.827, 20.864], [2.547, 1.528, 17.155], [0.748, 0.32, 22.252], [6.094, 2.641, 18.478], [9.99, 3.819, 20.675], [1.897, 9.069, 22.672], [0.776, 2.246, 17.986], [4.697, 5.581, 22.614], [9.954, 0.55, 18.298], [3.328, 9.074, 21.137], [6.763, 6.71, 16.62], [0.688, 4.21, 17.342], [4.017, 10.502, 17.611], [4.699, 2.081, 22.615], [0.606, 5.686, 18.553], [9.99, 7.321, 20.676], [4.739, 7.326, 20.655], [0.756, 5.272, 15.602], [8.753, 6.991, 16.719], [8.581, 5.577, 21.16], [1.261, 5.423, 12.782], [8.58, 2.077, 21.159], [0.748, 7.322, 22.254], [7.466, 7.329, 20.864], [5.989, 0.329, 22.247], [4.698, 9.079, 22.611], [-0.05, 7.124, 15.403], [0.749, 3.821, 22.254], [2.21, 0.321, 20.854], [4.738, 3.824, 20.659], [3.682, 2.076, 18.953], [1.561, 1.586, 15.163], [1.426, 10.391, 17.81], [5.99, 3.828, 22.247], [9.211, 3.894, 17.026], [3.857, 5.706, 19.09], [7.138, 5.579, 22.676], [4.182, 1.619, 15.719], [2.212, 3.824, 20.857], [9.953, 9.078, 22.631], [10.191, 0.933, 14.599], [5.926, 7.511, 18.335], [1.899, 2.071, 22.672], [6.535, 0.188, 17.221], [5.99, 7.329, 22.244], [3.132, 9.619, 15.481], [6.982, 1.964, 13.008], [2.525, 5.481, 14.224], [9.755, 7.199, 18.559], [0.292, 9.233, 14.354], [3.329, 2.074, 21.14], [7.14, 2.08, 22.682], [7.462, 0.331, 20.865], [4.473, 3.948, 18.328], [7.137, 9.08, 22.678], [3.328, 5.576, 21.139], [5.468, 0.789, 18.731], [2.209, 7.324, 20.852], [8.58, 9.08, 21.158], [9.143, 9.151, 18.954], [3.424, 8.603, 19.095], [3.679, 7.19, 17.157], [4.737, 0.327, 20.658], [9.957, 2.071, 22.628], [9.988, 0.318, 20.673], [5.189, 10.253, 15.799], [7.864, 3.809, 18.359], [6.919, 10.184, 11.526], [2.823, 3.716, 17.18], [3.392, 3.786, 14.206], [0.601, 7.97, 17.176], [2.171, 8.961, 14.08], [9.797, 9.118, 12.421], [0.371, 0.565, 12.566], [5.982, 8.397, 15.986], [2.466, 8.764, 17.244], [9.13, 6.943, 13.899], [3.206, 2.033, 14.191]]}, "run_times": ["melt and quench of 2 cells with the learned potential PET-MAD, 64 runs (155 atoms): 1,915 to 4,981 s each on 4 vCPUs (AMD EPYC, Intel Xeon).", "r²SCAN relaxation, 128 runs (155 atoms): 108 to 999 s each on 16 vCPUs (AMD EPYC, Intel Xeon).", "HSE06 single point, 4 runs (155 atoms): 549 to 798 s each on 16 vCPUs (AMD EPYC, Intel Xeon)."]}